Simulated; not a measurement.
{"formula": "LaAgAl3", "space_group": "I-4m2", "property": "optical response and colour of a metal", "method": {"name": "r²SCAN", "program": "dft", "known_error": "In our tests on 21 metals, its reflectance near 633 nm missed the measured one by 4 percentage points in the median, but by 19 to 28 in copper, TiN and AuAl₂, and in an earlier test by 38 in VN."}, "notes": ["The spectrum is that of independent particles, without local fields or spin–orbit coupling. The free electrons' damping isn't calculated, but taken as 0.1 eV. The transitions between bands are smeared by 0.1 eV, and their lifetimes, which would smooth peaks and dips, are left out.", "A reflectance is a flat surface's at normal incidence, and the colour is that of its mirror reflection in daylight. They and ε are means over polarisations. The film is free-standing and has that mean ε, and the sunlight is AM1.5G. The sphere is far smaller than the wavelength, and a value for a range is a mean over photon energy.", "r²SCAN puts the filled d bands of Ag too high, so any transitions from them begin too low, in a true metal by some tenths of an eV. r²SCAN misplaces the f levels of La, so the transitions from or to them are unreliable.", "The lowest plasmon is taken as the first energy at which ε₁ rises through zero with an ε₂ under 2, or under 5 if that zero is sharp. The strongest peak of energy loss can lie far higher. Over 8 eV ε₁ often grazes zero, so the plasmon can be many eV wide, and another zero could have counted. Its energy hasn't been tested against measurement."], "structure": {"cell": {"a": 4.349, "c": 11.179}, "sites": [["La", "2a", 0, 0, 0], ["Ag", "2c", 0, 0.5, 0.25], ["Al", "2d", 0, 0.5, 0.75], ["Al", "4e", 0, 0, 0.3847]], "relaxed_in": "r²SCAN", "starting_structure": "a guess, made by putting other elements into another crystal's structure, and relaxing or resizing it with learned potentials"}, "values": {"unscreened_plasma_energy_of_free_electrons_eV": 4.1, "least_unscreened_plasma_energy_over_polarisations_eV": 3.52, "polarisation_of_plasmon_and_onset": "across c", "lowest_plasmon_eV": 13.03, "interband_onset_eV": null, "reflectance_percent": {"450 nm": 60, "550 nm": 55, "633 nm": 56, "650 nm": 55}, "permittivity_at_633_nm": {"ε1": 2.6, "ε2": 25}, "interband_ε2": {"0.5 eV": 27, "0.75 eV": 25, "1 eV": 26, "1.25 eV": 27, "1.5 eV": 28, "2 eV": 24, "3 eV": 13, "5 eV": 7.6}, "colour_CIELAB": {"L*": 80, "a*": 1, "b*": -4, "C*": 4}, "sunlight_absorbed_by_an_opaque_piece_percent": 43, "daylight_through_a_10_nm_film_percent": 18, "width_of_hyperbolic_range_eV": 0.0, "absorption_of_a_small_sphere_in_water_um2_per_um3": {"400 to 700 nm": 13, "700 to 1350 nm": 4.8}, "mean_interband_ε2_from_800_to_2500_nm": 26}, "ground_state": {"method": "r²SCAN", "program": "dft", "energy_above_hull_meV_per_atom": 22, "magnetic_order": "none"}, "notes_on_the_results": {"notes": ["The free electrons' plasma energy is 4.10 eV (4.4 across c and 3.5 along c). The plasmon is given for light polarised across c, where the crystal conducts best. That polarisation's ε₁ first rises through zero at 0.76 eV, but with an ε₂ of 31 that is too damped to count as a plasmon. The lowest zero that is sharp, or has little loss, is the plasmon at 13.03 eV.", "For light polarised across c, the ε₂ of the transitions between bands is already over 1 at 0.3 eV, the lowest energy that is looked at, so no onset is given. A clear window, in which it stays under 1 just above the plasmon, is looked for only where the plasmon lies under 5 eV.", "The absorption of a small sphere of it in water has no strong, clear peak between 0.5 and 5 eV, but rises to 72 μm² per μm³ by 5 eV. The sphere's plasmon needs ε₁ near −3.5 and a small ε₂.", "From 1.96 eV to 2.41 eV, ε₁ is negative for one polarisation and positive for another, and that is the widest of several such stretches. But to count as hyperbolic it has to be larger in size than ε₂ in both, and no such range is 0.05 eV wide. Within that stretch it comes nearest at 2.35 eV, where ε is 1.6 + 26i across c and −1.3 + 20i along c.", "The remaining notes are on the crystal's structure and ground state.", "The crystal lies 22 meV per atom above another structure of this formula, one built by analogy with a form of PrAgAl₃, in space group I4mm."]}, "run_times": {"this_property": ["r²SCAN single point with independent-particle optics (5 atoms, 576 k-points, 63 bands, k·p interpolation between the k-points): 53 s on 4 vCPUs (Intel Xeon)."]}}